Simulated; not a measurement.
{"formula": "TiW", "space_group": "Fd-3m", "property": "dilute substitutional solute", "of": {"solute": "Mn"}, "method": {"name": "r²SCAN supercell, relaxed in a fixed cell and corrected for its strain", "program": "dft", "known_error": "In pure non-magnetic metals, plain r²SCAN missed 22 measured heats of solution by 0.13 eV on average and up to 0.5, 32 changes of volume by 0.6 Å³ and up to 3.8, with transition metals' the worst, and 18 bindings with a vacancy by 0.07 eV and up to 0.2, and all three heats at saturation were 0.3 to 0.7 eV too high; no compound was checked; no magnet was checked in this functional."}, "notes": ["One atom of Mn took the place of one of Ti or W in a ferromagnetic supercell of 64 atoms that repeats every 11.0 Å, and the atoms were relaxed in the fixed cell. Each of two unlike sites was calculated.", "No site between the atoms was calculated. Each relaxation kept its starting symmetry, so a lower form with less would have been missed. Zero-point motion and the entropy of vibrations are left out.", "The values leave out spin–orbit coupling.", "The remaining notes are on the crystal's structure and ground state.", "r²SCAN can give a metal moments that are too large, or that the real one lacks, and can choose the wrong order."], "structure": {"origin_choice": 2, "cell": {"a": 6.366}, "sites": [["Ti", "8a", 0.125, 0.125, 0.125], ["W", "8b", 0.375, 0.375, 0.375]], "relaxed_in": "r²SCAN", "starting_structure": "an ordered model of a disordered alloy, made by putting other elements into a structure from the Materials Project or the Crystallography Open Database and relaxing it with the learned potential PET-OMat"}, "values": {"replaces": "Ti", "heat_of_solution_from_its_element_eV": -0.04, "chemical_potential_of_the_replaced_atom_for_that_heat_from_its_element_eV": 0.0, "heat_of_solution_at_saturation_eV": 0.21, "change_of_volume_Å3_per_solute_atom": -3.8, "solute_moment_μB": -3.2}, "ground_state": {"method": "r²SCAN", "program": "dft", "energy_above_hull_meV_per_atom": 36, "magnetic_order": "ferromagnetic"}, "notes_on_the_results": {"notes": ["Its heat of solution on Ti is −0.04 eV, counted from antiferromagnetic δ-Mn (space group Im-3m, lower in r²SCAN than its usual form), so dissolving it gives off heat. That is for the growth of the host that favours the solute most, with a chemical potential, counted from the element at 0 K, of 0.00 eV for Ti, in equilibrium with solid TiW₄ from our own calculations. It would be 0.08 eV on W, in the growth that favours each. At saturation the heat on Ti is 0.21 eV, with chemical potentials, counted from the elements at 0 K, of −0.25 eV for Mn and 0.00 eV for Ti, in equilibrium with solid TiW₄ from our own calculations and solid TiMn (structure by analogy). That heat depends on how stable solid TiW₄ and solid TiMn really are, for which only a predicted structure was used. The higher that is, the less dissolves. The host lies 36 meV per atom above its competing phases, which set the chemical potentials. Its own atoms' are on average that much higher, and one element's may be several times that, which would shift the heats.", "Relaxing moves the nearest atoms: 4 Ti by 0.05 Å inwards on average; 10 W by under 0.01 Å on average. By the cell's stress and the host's bulk modulus, each atom of Mn would shrink the crystal by 3.8 Å³, or 23% of a mean atom's volume. The Mn has a moment of 3.16 μB, against the host's. It changes the crystal's net moment by −3.59 μB."]}, "run_times": {"this_property": ["Choice of a supercell: 3 s on 16 vCPUs (AMD EPYC).", "r²SCAN single point, 3 runs (4 atoms, 3,456 k-points, spin-polarised): 11 to 12 s each on 4 vCPUs (AMD EPYC), summing to 35 s.", "r²SCAN single point, 6 runs (64 atoms, spin-polarised): from 73 s (3×3×3 k-mesh) to 5.5 min (6×6×6 k-mesh) on 16 vCPUs (AMD EPYC), summing to 15 min.", "r²SCAN relaxation in a fixed cell, 4 runs (64 atoms, 3×3×3 k-mesh, spin-polarised): from 1.7 min (3 steps) to 2.1 min (4 steps) on 16 vCPUs (AMD EPYC), summing to 7.8 min.", "Together these used 6.2 vCPU-hours.", "Its runs, timed or not, include those on the perfect crystal, but not any shared ones behind its elements' energies and its competing phases."]}}